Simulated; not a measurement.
{"formula": "Pt2CuZn3", "space_group": "P-3m1", "property": "Bader charges", "method": {"name": "r²SCAN, with Bader's analysis of the density", "program": "our DFT code", "known_error": "In our tests on over 100 crystals, our DFT code's and VASP's mean charges of an element differed by 0.01 e in the median, and by about 0.3 e at most, in perchlorates, where our DFT code's match a calculation with all the electrons."}, "notes": ["Sites are numbered by element in the order of the structure's list, and are given only where an element's atoms differ by 0.05 e or more.", "A Bader charge is not an oxidation state: in a salt it's usually smaller, and in an alloy it also counts how the atoms share the space.", "Our own script averages the atoms' charges, and gives any maximum of the density on a bond between two like atoms of a non-metal or metalloid to those atoms.", "Electrons between the atoms, as in an electride, count as an atom's unless the density has a maximum there.", "The values leave out spin–orbit coupling."], "structure": {"cell": {"a": 4.262, "c": 10.454}, "sites": [["Pt", "1a", 0, 0, 0], ["Pt", "1b", 0, 0, 0.5], ["Pt", "2d", "1/3", "2/3", 0.172], ["Cu", "2d", "1/3", "2/3", 0.6679], ["Zn", "2c", 0, 0, 0.2532], ["Zn", "2d", "1/3", "2/3", 0.4189], ["Zn", "2d", "1/3", "2/3", 0.9146]], "relaxed_in": "r²SCAN", "starting_structure": "a calculated one from the Alexandria database"}, "values": {"mean_charges_e": {"Pt": -0.89, "Cu": 0.12, "Zn": 0.55}, "charges_of_unlike_sites_e": {"Pt1": -0.7, "Pt2": -1.07, "Pt3": -0.89, "Zn1": 0.54, "Zn2": 0.49, "Zn3": 0.63}, "mean_basin_volumes_Å3": {"Pt": 19.1, "Cu": 12.0, "Zn": 10.6}}, "ground_state": {"method": "r²SCAN", "program": "our DFT code", "energy_above_hull_meV_per_atom": 30, "magnetic_order": "none"}, "run_times": {"this_property": ["Our DFT code, r²SCAN single point with Bader charges (12 atoms, 576 k-points): 40 s on 4 vCPUs (AMD EPYC)."]}}